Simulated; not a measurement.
{"formula": "C8H16N2O2S2", "space_group": "P2_1/c", "property": "effective masses", "method": {"name": "r²SCAN+rVV10 without spin–orbit coupling or phonons, as the bare bands' conductivity masses, averaged over each edge's carriers at 300 K", "program": "The DFT code and BoltzTraP2 26.3.1"}, "notes": ["A carrier's mass is the harmonic mean over directions.", "The distance to the next band is the least at one k-point, among the states within 0.1 eV of the edge.", "Values are capped at 50 mₑ. A heavier mass is only rough, and the interpolation's noise can make it far too light.", "Coordinates of k are in the reciprocal axes of the conventional cell.", "The remaining notes are on the crystal's structure and ground state.", "In a crystal of molecules, the gap in r²SCAN+rVV10 was typically 35 to 45% narrower than by G₀W₀ in our tests."], "values": {"electron_mass_mₑ": 4.1, "electron_masses_by_direction_mₑ": {"along b": 1.7, "along a": 6.9, "normal to the ab plane": "over 50"}, "electron_density_of_states_mass_mₑ": 5.8, "effective_density_of_conduction_states_at_300_K_per_cm3": 3.5e+20, "conduction_bottom_at": "zone-boundary point k = (0.5, 0, 0)", "distance_to_the_next_conduction_band_eV": 0.0, "hole_mass_mₑ": 8.6, "hole_masses_by_direction_mₑ": {"along a": 4.6, "along b": 7.6, "normal to the ab plane": "over 50"}, "hole_density_of_states_mass_mₑ": 10, "effective_density_of_valence_states_at_300_K_per_cm3": 8.3e+20, "valence_top_at": "zone-boundary point k = (0.5, 0, 0)", "distance_to_the_next_valence_band_eV": 0.0}, "structure": {"cell": {"a": 6.563, "b": 4.668, "c": 19.555, "beta": 108.77}, "sites": [["C", "4e", 0.0916, 0.0921, 0.4961], ["C", "4e", 0.2584, 0.2529, 0.9063], ["C", "4e", 0.2564, 0.1261, 0.3339], ["C", "4e", 0.4065, 0.2158, 0.8024], ["H", "4e", 0.0154, 0.0194, 0.6072], ["H", "4e", 0.01, 0.3162, 0.2622], ["H", "4e", 0.2156, 0.0244, 0.9015], ["H", "4e", 0.3041, 0.5994, 0.8422], ["H", "4e", 0.3737, -0.0138, 0.7999], ["H", "4e", 0.4183, 0.2705, 0.9466], ["H", "4e", 0.3823, 0.2095, 0.2476], ["H", "4e", 0.426, 0.751, 0.665], ["O", "4e", 0.0399, 0.1251, 0.2851], ["N", "4e", 0.1047, 0.0902, 0.4303], ["S", "4e", 0.2551, 0.2233, 0.0652]], "relaxed_in": "r²SCAN+rVV10", "starting_structure": "a measured one from the Crystallography Open Database"}, "ground_state": {"method": "r²SCAN+rVV10", "program": "dft", "energy_above_hull_meV_per_atom": 139, "magnetic_order": "none"}, "notes_on_the_results": {"notes": ["Electrons, whose edge lies at the zone-boundary point k = (0.5, 0, 0): 1.72 mₑ along b, 6.86 along a and over 5800 normal to the ab plane, with a harmonic mean of 4.12. Their density-of-states mass, with all bands and valleys, is 5.79 mₑ. Two bands meet at the edge, to within 5 meV.", "Holes, whose edge lies at the zone-boundary point k = (0.5, 0, 0): 4.64 mₑ along a, 7.60 along b and 610 normal to the ab plane, with a harmonic mean of 8.60. Their density-of-states mass, with all bands and valleys, is 10.3 mₑ. At the edge's own wavevector, the next band lies 0.02 eV lower. Among the states within 0.1 eV of the edge, that vertical distance falls to zero.", "The remaining notes are on the crystal's structure and ground state.", "Its volume ends 6% smaller than in the measured structure from which it began. The calculation leaves out thermal and zero-point expansion."], "on_the_method": {"known_error": "We have no test on crystals of molecules or on bands as narrow as its electrons' and holes', whose masses depend strongly on the functional, and whose real carriers often hop as small polarons."}}, "run_times": {"this_property": ["r²SCAN+rVV10 single point with band energies, 5 runs (60 atoms, 16 k-points): from 14 s (bands at 33 k-points) to 65 s (bands at 320 k-points) on 16 vCPUs (Intel Xeon), summing to 3.2 min.", "BoltzTraP2, band interpolation and Boltzmann transport (60 atoms, 6 bands, 338 irreducible k-points): 3 s on 4 vCPUs (Intel Xeon).", "Together these used 52 vCPU-minutes."]}}